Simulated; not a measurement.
{"formula": "BaPtAl2", "space_group": "R-3m", "property": "Bader charges", "method": {"name": "r²SCAN, with Bader's analysis of the density", "program": "our DFT code", "known_error": "In our tests on over 100 crystals, our DFT code's and VASP's mean charges of an element differed by 0.01 e in the median, and by about 0.3 e at most, in perchlorates, where our DFT code's match a calculation with all the electrons."}, "notes": ["A Bader charge is not an oxidation state: in a salt it's usually smaller, and in an alloy it also counts how the atoms share the space.", "Our own script averages the atoms' charges, and gives any maximum of the density on a bond between two like atoms of a non-metal or metalloid to those atoms.", "Electrons between the atoms, as in an electride, count as an atom's unless the density has a maximum there.", "The values leave out spin–orbit coupling.", "The remaining notes are on the crystal's structure and ground state.", "r²SCAN can give a metal moments that are too large, or that the real one lacks, and can choose the wrong order."], "structure": {"cell": {"a": 4.327, "c": 18.474}, "sites": [["Ba", "3a", 0, 0, 0], ["Pt", "3b", 0, 0, 0.5], ["Al", "6c", 0, 0, 0.1947]], "relaxed_in": "r²SCAN", "starting_structure": "a calculated one from the Alexandria database"}, "values": {"mean_charges_e": {"Ba": 1.15, "Pt": -3.84, "Al": 1.34}, "mean_basin_volumes_Å3": {"Ba": 31.0, "Pt": 42.4, "Al": 13.3}}, "ground_state": {"method": "r²SCAN", "program": "our DFT code", "energy_above_hull_meV_per_atom": 53, "magnetic_order": "ferromagnetic"}, "notes_on_the_results": {"notes": ["The remaining notes are on the crystal's structure and ground state.", "The crystal lies 53 meV per atom above another structure of this formula, one built by analogy with a form of BaPtIn₂, in space group Cmcm."]}, "run_times": {"this_property": ["Our DFT code, r²SCAN single point with Bader charges (4 atoms, 2,560 k-points, spin-polarised): 24 s on 16 vCPUs (AMD EPYC)."]}}